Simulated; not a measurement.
{"formula": "TaPd2Pt5", "space_group": "I4/mmm", "property": "plasma frequency and Fermi velocity", "method": {"name": "r²SCAN", "program": "The DFT code and BoltzTraP2 26.3.1", "known_error": "In our tests on 28 metals, its plasma frequencies missed the measured ones by 13% in the median and were mostly too high, most of all in the magnets Fe and FeSn, at 1.7 and 2.6 times the measured."}, "notes": ["BoltzTraP2 interpolated the bands from 7560 irreducible k-points. The sums over the Fermi surface are at 300 K, without spin–orbit coupling. The plasma frequency is Drude's, unscreened. All electrons are taken to have one mean free path λ, which isn't calculated. Correlations that make electrons heavier are left out."], "values": {"plasma_frequency_eV": 3.55, "rms_fermi_velocity_1e5_m_per_s": 2.7, "resistivity_times_mean_free_path_1e-16_ohm_m2": 13.5, "lowest_plasma_frequency_eV": 2.58, "highest_plasma_frequency_eV": 3.94, "resistivity_times_mean_free_path_along_best_axis_1e-16_ohm_m2": 11.4, "resistivity_times_mean_free_path_along_worst_axis_1e-16_ohm_m2": 21.6}, "structure": {"cell": {"a": 3.971, "c": 15.628}, "sites": [["Ta", "2a", 0, 0, 0], ["Pd", "4e", 0, 0, 0.2532], ["Pt", "2b", 0, 0, 0.5], ["Pt", "8g", 0, 0.5, 0.1213]], "relaxed_in": "r²SCAN", "starting_structure": "a calculated one from the Alexandria database"}, "ground_state": {"method": "r²SCAN", "program": "dft", "energy_above_hull_meV_per_atom": 0, "magnetic_order": "none"}, "notes_on_the_results": {"notes": ["The plasma frequency is 3.94 eV in the ab plane and 2.58 along c, with a root mean square of 3.55. On their own k-mesh, these sums have 1.02 states per eV and atom at the Fermi level.", "The resistivity times λ is 11.4 × 10⁻¹⁶ Ω m² in the ab plane and 21.6 along c, with a harmonic mean of 13.5."]}, "run_times": {"this_property": ["r²SCAN single point with band energies, 2 runs (8 atoms, 400 k-points): 11 s (bands at 65 k-points) and 16 s (bands at 161 k-points) on 4 vCPUs (AMD EPYC).", "r²SCAN single point with band energies, 17 runs (8 atoms, 400 k-points): from 12 s (bands at 320 k-points) to 19 s (bands at 890 k-points) on 16 vCPUs (AMD EPYC), summing to 4.3 min.", "BoltzTraP2, band interpolation and Boltzmann transport, 5 runs (8 atoms): from 5 s (7 bands, 65 irreducible k-points) to 62 s (8 bands, 2,669 irreducible k-points) on 4 vCPUs (AMD EPYC), summing to 96 s.", "BoltzTraP2, band interpolation and Boltzmann transport (8 atoms, 8 bands, 7,560 irreducible k-points): 4.9 min on 32 vCPUs (AMD EPYC).", "Together these used 3.9 vCPU-hours."]}}